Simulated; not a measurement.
{"formula": "Ti2OsPdSb2", "space_group": "I-42d", "property": "Bader charges", "method": {"name": "r²SCAN, with Bader's analysis of the density", "program": "our DFT code", "known_error": "In our tests on over 100 crystals, our DFT code's and VASP's mean charges of an element differed by 0.01 e in the median, and by about 0.3 e at most, in perchlorates, where our DFT code's match a calculation with all the electrons."}, "notes": ["A Bader charge is not an oxidation state: in a salt it's usually smaller, and in an alloy it also counts how the atoms share the space.", "Our own script averages the atoms' charges, and gives any maximum of the density on a bond between two like atoms of a non-metal or metalloid to those atoms.", "The values leave out spin–orbit coupling."], "caution": "The crystal's structure or ground state is in some doubt; see the notes after the results.", "values": {"mean_charges_e": {"Ti": 1.45, "Os": -1.52, "Pd": -1.21, "Sb": -0.08}, "mean_basin_volumes_Å3": {"Ti": 11.2, "Os": 24.4, "Pd": 21.8, "Sb": 24.2}}, "structure": {"cell": {"a": 6.165, "c": 12.3}, "sites": [["Ti", "8d", 0.2396, 0.25, 0.125], ["Os", "4a", 0, 0, 0], ["Pd", "4b", 0, 0, 0.5], ["Sb", "8d", 0.7505, 0.25, 0.125]], "relaxed_in": "r²SCAN", "starting_structure": "a calculated one from the Open Quantum Materials Database"}, "ground_state": {"method": "r²SCAN", "program": "our DFT code", "energy_above_hull_meV_per_atom": 0, "magnetic_order": "none"}, "notes_on_the_results": {"notes": ["The remaining notes are on the crystal's structure and ground state.", "Without spin–orbit coupling, a narrow gap in r²SCAN of a compound of Sb, Te, Hg or Tl can be too wide as well as too narrow."]}, "run_times": {"this_property": ["Our DFT code, r²SCAN single point with Bader charges (12 atoms, 200 k-points): 30 s on 4 vCPUs (Intel Xeon)."]}}